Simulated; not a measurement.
{"formula": "BaTe2O6", "space_group": "Cmcm", "property": "point defect", "of": {"defect": "Cl on O's site", "site": ["O", "4c", 0, 0.7272, 0.25]}, "method": {"name": "HSE06 supercell at one k-point, with the atoms held where r²SCAN left them after a search in PBEsol, and corrected for its size", "program": "VASP 6.6.1, with our DFT code for the band gap and the permittivities, and pydefect 0.10.1 for the correction", "known_error": "Twenty donors' levels were 0.13 eV from measured ones on average, but the eight deeper than 0.1 eV were 0.3 off and the worst 1.2."}, "notes": ["VASP then ran HSE06 on three of the defect's structures and on the perfect cell, with the atoms held. Those are the states that were stable in r²SCAN or might become so, and the hybrid hasn't tested any other charge. The valence-band top is the perfect cell's highest level, moved by r²SCAN's step from its k-point to the true top, and the gap of 3.3 eV is HSE06's by our DFT code. These values leave out spin–orbit coupling, which hardly changes the ground state's gap.", "Only the nearest neighbours are listed, so longer bonds may be left out.", "The remaining notes are on the crystal's structure and ground state.", "The gap in r²SCAN is typically 20 to 30% too narrow, by our tests."], "caution": "Some of these results are doubtful; see the notes after them.", "structure": {"cell": {"a": 5.598, "b": 12.87, "c": 7.363}, "sites": [["Ba", "4c", 0, 0.2796, 0.25], ["Te", "4a", 0, 0, 0], ["Te", "4c", 0, 0.5852, 0.25], ["O", "4c", 0, 0.7272, 0.25], ["O", "4c", 0, 0.953, 0.25], ["O", "16h", 0.2362, 0.1051, 0.0449]], "relaxed_in": "r²SCAN", "starting_structure": "a calculated one from the Materials Project"}, "values": {"host_band_gap_eV": 3.33, "stable_charges": [1, -1], "transition_levels": [{"charges": "+1/-1", "above_valence_band_eV": 2.59, "below_conduction_band_eV": 0.74}]}, "ground_state": {"method": "r²SCAN", "program": "our DFT code", "energy_above_hull_meV_per_atom": 0, "magnetic_order": "none"}, "notes_on_the_results": {"notes": ["Charges from +1 to −1 were calculated, in a supercell of 72 atoms whose images lie 10.2 Å apart. There, at one mean-value k-point, away from Γ, VASP relaxed eleven defect structures with PBEsol, and then, with r²SCAN, the best at each charge that the defect held. A relaxation stops, often at its first step in the second functional, once it is predicted to gain under 4 meV more in the first or 8 meV in the second, and that gain is counted. One that runs out of steps may have up to 50 meV left. The size correction (after Kumagai and Oba) uses a static permittivity of 10 to 38 by axis. Of three sites it is on the one that is lowest at a charge of +1, by 1.22 and 2.20 eV in PBEsol. Its other charges were started only there, and on another site its levels may differ.", "As the Fermi level rises through the gap, the defect's charge goes from +1 to −1. (+1/−1) lies 2.59 eV above the valence-band top and 0.74 eV below the conduction-band bottom. It takes more than one electron at once (negative U), and there the charge 0 lies 0.37 eV higher.", "Counting from the valence-band top, the study from r²SCAN's energies, in the same gap, has (+1/0) at 2.60 eV; (0/−1) unsettled at 2.66 eV. That study's energy at a charge of 0 isn't plain r²SCAN's, whose self-interaction tends to spread a carrier. The trapped electron's energy is taken from its orbital, as calculated in the same structure without that carrier. Not all of that study's levels are settled.", "At a charge of +1, it has 1 Te at 2.36 Å and 5 O at 2.69 to 2.79 Å, where O had 1 Te at 1.83 Å and 4 O at 2.63 Å, and lies 0.3 Å off the site. At a charge of −1, it has 1 Te at 2.41 Å and 5 O at 2.68 to 2.89 Å, where O had 1 Te at 1.83 Å and 4 O at 2.63 Å, and lies 0.4 Å off the site.", "With self-interaction taken out, the study in r²SCAN traps an electron 0.73 eV from the conduction-band bottom, at a charge of 0. Methods can differ by half an eV or more on such a carrier, even on one structure.", "HSE06 often makes so wide a gap too narrow, by a few tenths of an eV or, in the widest, by over 2 eV, so levels may lie further from one edge or both than is given, and one just inside the true gap may be missed."]}, "run_times": {"this_property": ["Our DFT code, r²SCAN single point (18 atoms, 45 k-points): 13 s on 4 vCPUs (AMD EPYC).", "Our DFT code, HSE06 single point with band energies (18 atoms, 45 k-points, bands at 2 k-points): 80 s on 16 vCPUs (AMD EPYC).", "Our DFT code, r²SCAN single point with band energies (18 atoms, 96 k-points, bands at 4 k-points): 17 s on 4 vCPUs (AMD EPYC).", "Our DFT code, r²SCAN DFPT Γ-point phonons, permittivity and Born charges with their ground state (18 atoms, 72 k-points, further k-points of its own for the field's response): 59 s on 16 vCPUs (AMD EPYC).", "pydefect, finite-size charge corrections, 20 runs: 2 to 3 s each on 4 vCPUs, summing to 50 s.", "Its runs, timed or not, include those on the perfect crystal, and the semilocal search for the defect's structures."]}}